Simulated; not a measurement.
{"material": "amorphous Si₂₇Ge₁₈Te₅₀Se₅", "family": "infrared chalcogenide glasses", "design": {"base": "Te", "second": "Se", "second_percent": 5, "third": "Ge", "third_percent": 18, "fourth": "Si", "fourth_percent": 27}, "nominal_atomic_percent": {"Ge": 18.0, "Se": 5.0, "Si": 27.0, "Te": 50.0}, "method": "A learned potential (a NEP) cooled 6 melts of about 100 atoms (starting temperature 1200 K) at 0.7 K/ps, under 0.3 GPa, and another, PET-MAD, annealed them. r²SCAN+rVV10 then relaxed each glass's atoms and volume at 0 K. The melts were cooled under a load, which was chosen to bring six trial glasses near their measured densities. So fast a quench leaves more disorder than a real glass has, and the composition may really crystallise or unmix. VASP then calculated the cells in r²SCAN+rVV10 at one k-point, without spin. A cell counts as relaxed if no force is over 0.15 eV/Å. A learned potential proposes how the ions follow a strain or a field, and directions in which it slides are pinned. That can leave one cell's modulus a fifth too high. The moduli are Voigt's averages, an upper bound. Neighbours are counted within 0.4 Å of the sum of their covalent radii but not across four-membered rings, and their means are over the atoms. The mean bond length averages each kind of bond's median. The formation energy is from the elements' crystals and molecules, whose runs had their own cutoff and k-meshes, with no correction. The electrons' responses are plain r²SCAN's. The spectrum is of independent electrons on a finer mesh, with the empty bands raised by HSE06's shift. Tauc's line is fitted where α is 100,000 to 400,000 per cm. The index is at 1550 nm, from that spectrum alone. The index leaves out the defects' absorption, below the Tauc gap or under 0.25 eV in r²SCAN. A nearly gapless cell's index can be a fifth from the others'.", "check_against_measurements": {"summary": "Against measurements on chalcogenide films and glasses, this method's mean error, and its root-mean-square error in a change, were: density 3% low and 4% (32 cases, and 1 with no value); Young's modulus 14% low and 20% (32 cases); index 7% high and 11% (18 cases); dielectric constant κ 4% high and 24% (8 cases, and 2 with no value); Tauc gap 22% low and 29% (27 cases). Over amorphous materials of all sorts, they were 1% high and 2% for 50 bond lengths, and 1% high and 13% for 53 coordination numbers. Between like materials the Tauc gap did no better than predicting no change. There were too few cases to judge dielectric constant κ. No formation energy or thermal conductivity was compared.", "properties": {"density": {"bar": "met", "least_change_taken_as_resolved": "10%"}, "Young's modulus": {"bar": "missed, with an error in a change of 20%, against a bar of 13% and 44% for predicting no change", "least_change_taken_as_resolved": "22%"}, "refractive index": {"bar": "missed, with an error in a change of 11%, against a bar of 3.5% and 22% for predicting no change", "least_change_taken_as_resolved": "13%"}, "mean bond length": {"bar": "missed, with an error in a change of 2.7% among films, against a bar of 2% and 22% for predicting no change", "least_change_taken_as_resolved": "4%"}, "mean coordination number": {"bar": "missed, with an error in a change of 13% (15% among films), against a bar of 10% and 69% for predicting no change", "least_change_taken_as_resolved": "17%"}}, "failed": {"Tauc gap, between like materials": "an error in a change of 29%, against a bar of 9% and 24% for predicting no change"}}, "remarks": ["Tauc's line is fitted to the cells' mean r²SCAN spectrum of independent electrons, raised by that much, where α is 100,000 to 400,000 cm⁻¹."], "density_g_per_cm3": {"mean": 4.499, "standard_error": 0.022, "cells": 6}, "youngs_modulus_gpa": {"mean": 22.573, "standard_error": 0.838, "cells": 6}, "refractive_index": {"mean": 3.358, "standard_error": 0.011, "cells": 4}, "static_dielectric_constant": {"mean": 13.369, "standard_error": 0.319, "cells": 2}, "tauc_gap_ev": {"mean": 0.919, "standard_error": 0.025, "cells": 4}, "mean_coordination": {"mean": 2.907, "standard_error": 0.008, "cells": 6}, "mean_bond_length_angstrom": {"mean": 2.545, "standard_error": 0.007, "cells": 6}, "formation_energy_ev_per_atom": {"mean": 0.016, "standard_error": 0.002, "cells": 6}, "reuss_lower_bound_on_youngs_modulus_gpa": 19.771, "neighbours": {"Ge": {"Ge": {"number": 0.444, "median_distance_angstrom": 2.537}, "Se": {"number": 0.139, "median_distance_angstrom": 2.449}, "Si": {"number": 0.62, "median_distance_angstrom": 2.428}, "Te": {"number": 2.407, "median_distance_angstrom": 2.697}}, "Se": {"Ge": {"number": 0.5, "median_distance_angstrom": 2.449}, "Si": {"number": 1.5, "median_distance_angstrom": 2.298}}, "Si": {"Ge": {"number": 0.414, "median_distance_angstrom": 2.428}, "Se": {"number": 0.278, "median_distance_angstrom": 2.298}, "Si": {"number": 0.988, "median_distance_angstrom": 2.359}, "Te": {"number": 2.321, "median_distance_angstrom": 2.531}}, "Te": {"Ge": {"number": 0.867, "median_distance_angstrom": 2.697}, "Si": {"number": 1.253, "median_distance_angstrom": 2.531}, "Te": {"number": 0.033, "median_distance_angstrom": 2.804}}}, "spectrum": {"note": "Near and below the gap it includes the defect states that so fast a quench leaves.", "photon_energy_ev": [0.4, 0.9, 1.4, 1.9, 2.4, 2.9, 3.4, 3.9], "epsilon_2": [0.0, 1.31, 3.195, 5.24, 7.009, 8.687, 9.868, 10.881]}, "notes_on_the_results": {"remarks": ["Cell 2 gave no response to a field. Its ε∞ was very uneven or far too large, as a level in the gap can make it, and is left out.", "Cell 3 gave no response to a field. Its ε∞ was very uneven or far too large, as a level in the gap can make it, and is left out.", "HSE06's highest filled and lowest empty levels at Γ, which may be a defect's, lie 0.81, 0.53, 0.56, 1.04 eV apart in the cells. It puts the six levels on each side of the gap 0.36 eV further apart, on average, than r²SCAN does.", "The cells' own indices are 3.337, 3.343, 3.371, 3.381, and those cells' mean density is 4.515 g/cm³."]}, "run_times": ["melt and quench on a learned NEP in LAMMPS, and an anneal on PET-MAD-S 1.6, 6 runs (100 atoms): 1,025 to 1,046 s each on 4 vCPUs (AMD EPYC).", "r²SCAN+rVV10 relaxation in VASP, 6 runs (100 atoms): 595 to 2,106 s each on 16 vCPUs (AMD EPYC, Intel Xeon).", "r²SCAN response to a field in VASP, 4 runs (100 atoms): 2,416 to 3,603 s each on 16 vCPUs (AMD EPYC).", "r²SCAN+rVV10 force constants in VASP, 4 runs (100 atoms): 618 to 1,037 s each on 16 vCPUs (AMD EPYC, Intel Xeon).", "r²SCAN+rVV10 elastic constants in VASP, 6 runs (100 atoms): 942 to 1,336 s each on 16 vCPUs (AMD EPYC, Intel Xeon).", "HSE06 levels in VASP, 4 runs (100 atoms): 178 to 449 s each on 16 vCPUs (AMD EPYC, Intel Xeon).", "r²SCAN optical spectrum in VASP, 4 runs (100 atoms): 493 to 838 s each on 16 vCPUs (AMD EPYC)."]}